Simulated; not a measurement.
{"material": "amorphous Si₀.₇La₀.₃O₁.₈₅ on 4H-SiC", "family": "amorphous insulators on GaN and silicon carbide", "design": {"channel": "4H-SiC", "host": "Si", "guest": "La", "share": 0.3, "nitrogen": 0}, "what": "one periodic stack of amorphous Si₀.₇La₀.₃O₁.₈₅ and 4H-SiC(0001), with two interfaces", "formula": "La10C120H24O75Si144", "method": "Quenched from the melt with the learned potential PET-MAD, and partly relaxed in r²SCAN with the channel's inner planes held. The barriers use this stack's line-up, HSE06 edges for the channel, and dielectric-dependent PBE0 edges for the vibrating glass. The channel is two mirrored halves, whose backs are capped with hydrogen and face each other across a gap.", "check_against_measurements": {"summary": "Barriers for holes were compared with 18 photoemission values from three groups, mostly of simple oxides on GaN. A change of insulator within one group's values was 0.63 eV off, against 1.03 eV for predicting no change, but among the metal oxides alone it was hardly better than predicting no change. Barriers for electrons failed the same check (1.6 eV off, no better than no change), and oxynitrides, the interface's own dipole and the other properties are unchecked.", "properties": {"barrier for holes": {"bar": "missed, with an error in a change of 0.63 eV, where 0.5 was allowed and predicting no change gives 1.03", "least_change_taken_as_resolved": "0.65 eV"}}, "failed": {"barrier for electrons": "an error in a change of 1.63 eV, against a bar of 0.50 and 1.60 for predicting no change"}}, "known_limit": "Against 12 measured cases on GaN and SiC, ten of this method's conduction edges were within about 0.8 eV, as often high as low. MgO's was about 3 eV too low, and that of an oxide of Al and Ti 1.5 eV too high. So a change in the barrier for electrons between insulators was no better than predicting none.", "caveats": ["By our own rule, a cell is partly crystallised if its cations' strongest Bragg peak is over half a perfect crystal's. Glassy ones have 0.15 to 0.4 of it, and some lie between.", "The hybrid's gaps of these glasses can miss those of real films by about 2 eV either way. Silica's is 9.9 eV against a measured 8.9 (Afanas'ev and Stesmans, 2000), and MgO's barriers on GaN are 2.3 eV for holes and 0.1 for electrons, against a measured 1.2 and 2.8 (Supardan and colleagues, 2019)."], "against_photoemission": "This very pair wasn't compared. In the check's SiO₂ on 4H-SiC, the insulator's conduction edge over the channel's valence edge is 0.13 eV above one group's measured value, and the barrier for holes is 0.88 eV above one group's measured value. This design may miss by another amount.", "quench_ps": 13.8, "partly_crystallised": false, "strongest_bragg_peak_of_the_cations": 0.233, "barriers_ev": {"electrons": 2.231, "holes": 2.536}, "r2scan_gap_at_one_k_point_ev": 2.837, "largest_force_left_ev_angstrom": 0.096, "structure_from_learned_potential": {"lattice_angstrom": [[9.228, 5.328, 0.0], [-9.228, 5.328, 0.0], [0.0, 0.0, 46.186]], "sites_fractional": [["Si", 0.9946, 0.5004, 0.5931], ["Si", 0.1622, 0.8336, 0.5939], ["Si", 0.0004, 0.997, 0.5937], ["Si", 0.1716, 0.3379, 0.5945], ["Si", 0.3292, 0.665, 0.5949], ["Si", 0.3246, 0.1589, 0.5966], ["Si", 0.5003, 0.4975, 0.5931], ["Si", 0.6636, 0.8303, 0.5922], ["Si", 0.5008, 0.9975, 0.5938], ["Si", 0.663, 0.3305, 0.5918], ["Si", 0.8314, 0.6666, 0.5908], ["Si", 0.8329, 0.1644, 0.5926], ["C", 0.163, 0.6657, 0.5808], ["C", 0.3335, 0.9985, 0.5813], ["C", 0.1653, 0.1668, 0.5807], ["C", 0.3346, 0.5019, 0.5798], ["C", 0.4969, 0.8309, 0.5799], ["C", 0.4934, 0.3259, 0.5808], ["C", 0.6649, 0.6662, 0.5791], ["C", 0.8331, 0.998, 0.5799], ["C", 0.6661, 0.1647, 0.5798], ["C", 0.8297, 0.4978, 0.5782], ["C", 0.9984, 0.8327, 0.5787], ["C", 0.9997, 0.3339, 0.5814], ["Si", 0.166, 0.6666, 0.5392], ["Si", 0.3336, 0.0002, 0.5395], ["Si", 0.1671, 0.167, 0.5395], ["Si", 0.3336, 0.5004, 0.5391], ["Si", 0.4989, 0.8325, 0.5389], ["Si", 0.4976, 0.3311, 0.5393], ["Si", 0.6661, 0.6668, 0.5384], ["Si", 0.8336, 0.9996, 0.5387], ["Si", 0.6663, 0.1661, 0.5386], ["Si", 0.833, 0.4997, 0.538], ["Si", 0.0, 0.8335, 0.5384], ["Si", 0.0001, 0.3335, 0.5392], ["C", 0.1667, 0.5, 0.5253], ["C", 0.3333, 0.8333, 0.5253], ["C", 0.1667, 1.0, 0.5253], ["C", 0.3333, 0.3333, 0.5253], ["C", 0.5, 0.6667, 0.5253], ["C", 0.5, 0.1667, 0.5253], ["C", 0.6667, 0.5, 0.5253], ["C", 0.8333, 0.8333, 0.5253], ["C", 0.6667, 1.0, 0.5253], ["C", 0.8333, 0.3333, 0.5253], ["C", 0.0, 0.6667, 0.5253], ["C", 0.0, 0.1667, 0.5253], ["Si", 0.1667, 0.5, 0.4843], ["Si", 0.3333, 0.8333, 0.4843], ["Si", 0.1667, 1.0, 0.4843], ["Si", 0.3333, 0.3333, 0.4843], ["Si", 0.5, 0.6667, 0.4843], ["Si", 0.5, 0.1667, 0.4843], ["Si", 0.6667, 0.5, 0.4843], ["Si", 0.8333, 0.8333, 0.4843], ["Si", 0.6667, 1.0, 0.4843], ["Si", 0.8333, 0.3333, 0.4843], ["Si", 0.0, 0.6667, 0.4843], ["Si", 0.0, 0.1667, 0.4843], ["C", 0.1667, 0.6667, 0.4707], ["C", 0.3333, 0.0, 0.4707], ["C", 0.1667, 0.1667, 0.4707], ["C", 0.3333, 0.5, 0.4707], ["C", 0.5, 0.8333, 0.4707], ["C", 0.5, 0.3333, 0.4707], ["C", 0.6667, 0.6667, 0.4707], ["C", 0.8333, 0.0, 0.4707], ["C", 0.6667, 0.1667, 0.4707], ["C", 0.8333, 0.5, 0.4707], ["C", 0.0, 0.8333, 0.4707], ["C", 0.0, 0.3333, 0.4707], ["Si", 0.1667, 0.6667, 0.4298], ["Si", 0.3333, 0.0, 0.4298], ["Si", 0.1667, 0.1667, 0.4298], ["Si", 0.3333, 0.5, 0.4298], ["Si", 0.5, 0.8333, 0.4298], ["Si", 0.5, 0.3333, 0.4298], ["Si", 0.6667, 0.6667, 0.4298], ["Si", 0.8333, 0.0, 0.4298], ["Si", 0.6667, 0.1667, 0.4298], ["Si", 0.8333, 0.5, 0.4298], ["Si", 0.0, 0.8333, 0.4298], ["Si", 0.0, 0.3333, 0.4298], ["C", 1.0, 0.5, 0.4163], ["C", 0.1667, 0.8333, 0.4163], ["C", 0.0, 0.0, 0.4163], ["C", 0.1667, 0.3333, 0.4163], ["C", 0.3333, 0.6667, 0.4163], ["C", 0.3333, 0.1667, 0.4163], ["C", 0.5, 0.5, 0.4163], ["C", 0.6667, 0.8333, 0.4163], ["C", 0.5, 1.0, 0.4163], ["C", 0.6667, 0.3333, 0.4163], ["C", 0.8333, 0.6667, 0.4163], ["C", 0.8333, 0.1667, 0.4163], ["Si", 1.0, 0.5, 0.3753], ["Si", 0.1667, 0.8333, 0.3753], ["Si", 0.0, 0.0, 0.3753], ["Si", 0.1667, 0.3333, 0.3753], ["Si", 0.3333, 0.6667, 0.3753], ["Si", 0.3333, 0.1667, 0.3753], ["Si", 0.5, 0.5, 0.3753], ["Si", 0.6667, 0.8333, 0.3753], ["Si", 0.5, 1.0, 0.3753], ["Si", 0.6667, 0.3333, 0.3753], ["Si", 0.8333, 0.6667, 0.3753], ["Si", 0.8333, 0.1667, 0.3753], ["C", 0.1667, 0.6667, 0.3616], ["C", 0.3333, 0.0, 0.3616], ["C", 0.1667, 0.1667, 0.3616], ["C", 0.3333, 0.5, 0.3616], ["C", 0.5, 0.8333, 0.3616], ["C", 0.5, 0.3333, 0.3616], ["C", 0.6667, 0.6667, 0.3616], ["C", 0.8333, 0.0, 0.3616], ["C", 0.6667, 0.1667, 0.3616], ["C", 0.8333, 0.5, 0.3616], ["C", 0.0, 0.8333, 0.3616], ["C", 0.0, 0.3333, 0.3616], ["H", 0.1667, 0.6667, 0.3385], ["H", 0.3333, 0.0, 0.3385], ["H", 0.1667, 0.1667, 0.3385], ["H", 0.3333, 0.5, 0.3385], ["H", 0.5, 0.8333, 0.3385], ["H", 0.5, 0.3333, 0.3385], ["H", 0.6667, 0.6667, 0.3385], ["H", 0.8333, 0.0, 0.3385], ["H", 0.6667, 0.1667, 0.3385], ["H", 0.8333, 0.5, 0.3385], ["H", 0.0, 0.8333, 0.3385], ["H", 0.0, 0.3333, 0.3385], ["Si", 0.0041, 0.5065, 0.0012], ["Si", 0.1654, 0.8361, 0.0016], ["Si", 0.0038, 0.0017, 0.0002], ["Si", 0.1729, 0.341, 0.9998], ["Si", 0.3372, 0.6692, 0.0001], ["Si", 0.336, 0.1691, 0.9996], ["Si", 0.502, 0.5056, 0.0004], ["Si", 0.6719, 0.8491, 0.9969], ["Si", 0.4972, 0.0056, 0.9996], ["Si", 0.6726, 0.3396, 0.002], ["Si", 0.8365, 0.6725, 0.0013], ["Si", 0.8376, 0.1751, 0.0005], ["C", 0.1709, 0.6709, 0.0133], ["C", 0.3325, 0.0029, 0.0143], ["C", 0.1696, 0.1715, 0.0124], ["C", 0.3364, 0.5041, 0.0149], ["C", 0.5024, 0.8395, 0.0121], ["C", 0.5031, 0.3378, 0.013], ["C", 0.6688, 0.6759, 0.0118], ["C", 0.8384, 0.0075, 0.0125], ["C", 0.6676, 0.1689, 0.0139], ["C", 0.8376, 0.5065, 0.0149], ["C", 0.001, 0.837, 0.0156], ["C", 0.0051, 0.3392, 0.0137], ["Si", 0.1674, 0.6671, 0.0546], ["Si", 0.3332, 0.0006, 0.0548], ["Si", 0.1672, 0.1674, 0.0541], ["Si", 0.3336, 0.5005, 0.055], ["Si", 0.5008, 0.8344, 0.0539], ["Si", 0.5002, 0.3339, 0.0544], ["Si", 0.6668, 0.669, 0.0539], ["Si", 0.8339, 0.0009, 0.0541], ["Si", 0.6665, 0.1665, 0.0547], ["Si", 0.8342, 0.5012, 0.0552], ["Si", 0.0001, 0.834, 0.0554], ["Si", 0.0011, 0.3342, 0.0547], ["C", 0.1667, 0.5, 0.068], ["C", 0.3333, 0.8333, 0.068], ["C", 0.1667, 1.0, 0.068], ["C", 0.3333, 0.3333, 0.068], ["C", 0.5, 0.6667, 0.068], ["C", 0.5, 0.1667, 0.068], ["C", 0.6667, 0.5, 0.068], ["C", 0.8333, 0.8333, 0.068], ["C", 0.6667, 1.0, 0.068], ["C", 0.8333, 0.3333, 0.068], ["C", 0.0, 0.6667, 0.068], ["C", 0.0, 0.1667, 0.068], ["Si", 0.1667, 0.5, 0.109], ["Si", 0.3333, 0.8333, 0.109], ["Si", 0.1667, 1.0, 0.109], ["Si", 0.3333, 0.3333, 0.109], ["Si", 0.5, 0.6667, 0.109], ["Si", 0.5, 0.1667, 0.109], ["Si", 0.6667, 0.5, 0.109], ["Si", 0.8333, 0.8333, 0.109], ["Si", 0.6667, 1.0, 0.109], ["Si", 0.8333, 0.3333, 0.109], ["Si", 0.0, 0.6667, 0.109], ["Si", 0.0, 0.1667, 0.109], ["C", 0.1667, 0.6667, 0.1227], ["C", 0.3333, 0.0, 0.1227], ["C", 0.1667, 0.1667, 0.1227], ["C", 0.3333, 0.5, 0.1227], ["C", 0.5, 0.8333, 0.1227], ["C", 0.5, 0.3333, 0.1227], ["C", 0.6667, 0.6667, 0.1227], ["C", 0.8333, 0.0, 0.1227], ["C", 0.6667, 0.1667, 0.1227], ["C", 0.8333, 0.5, 0.1227], ["C", 0.0, 0.8333, 0.1227], ["C", 0.0, 0.3333, 0.1227], ["Si", 0.1667, 0.6667, 0.1636], ["Si", 0.3333, 0.0, 0.1636], ["Si", 0.1667, 0.1667, 0.1636], ["Si", 0.3333, 0.5, 0.1636], ["Si", 0.5, 0.8333, 0.1636], ["Si", 0.5, 0.3333, 0.1636], ["Si", 0.6667, 0.6667, 0.1636], ["Si", 0.8333, 0.0, 0.1636], ["Si", 0.6667, 0.1667, 0.1636], ["Si", 0.8333, 0.5, 0.1636], ["Si", 0.0, 0.8333, 0.1636], ["Si", 0.0, 0.3333, 0.1636], ["C", 1.0, 0.5, 0.1771], ["C", 0.1667, 0.8333, 0.1771], ["C", 0.0, 0.0, 0.1771], ["C", 0.1667, 0.3333, 0.1771], ["C", 0.3333, 0.6667, 0.1771], ["C", 0.3333, 0.1667, 0.1771], ["C", 0.5, 0.5, 0.1771], ["C", 0.6667, 0.8333, 0.1771], ["C", 0.5, 1.0, 0.1771], ["C", 0.6667, 0.3333, 0.1771], ["C", 0.8333, 0.6667, 0.1771], ["C", 0.8333, 0.1667, 0.1771], ["Si", 1.0, 0.5, 0.2181], ["Si", 0.1667, 0.8333, 0.2181], ["Si", 0.0, 0.0, 0.2181], ["Si", 0.1667, 0.3333, 0.2181], ["Si", 0.3333, 0.6667, 0.2181], ["Si", 0.3333, 0.1667, 0.2181], ["Si", 0.5, 0.5, 0.2181], ["Si", 0.6667, 0.8333, 0.2181], ["Si", 0.5, 1.0, 0.2181], ["Si", 0.6667, 0.3333, 0.2181], ["Si", 0.8333, 0.6667, 0.2181], ["Si", 0.8333, 0.1667, 0.2181], ["C", 0.1667, 0.6667, 0.2317], ["C", 0.3333, 0.0, 0.2317], ["C", 0.1667, 0.1667, 0.2317], ["C", 0.3333, 0.5, 0.2317], ["C", 0.5, 0.8333, 0.2317], ["C", 0.5, 0.3333, 0.2317], ["C", 0.6667, 0.6667, 0.2317], ["C", 0.8333, 0.0, 0.2317], ["C", 0.6667, 0.1667, 0.2317], ["C", 0.8333, 0.5, 0.2317], ["C", 0.0, 0.8333, 0.2317], ["C", 0.0, 0.3333, 0.2317], ["H", 0.1667, 0.6667, 0.2549], ["H", 0.3333, 0.0, 0.2549], ["H", 0.1667, 0.1667, 0.2549], ["H", 0.3333, 0.5, 0.2549], ["H", 0.5, 0.8333, 0.2549], ["H", 0.5, 0.3333, 0.2549], ["H", 0.6667, 0.6667, 0.2549], ["H", 0.8333, 0.0, 0.2549], ["H", 0.6667, 0.1667, 0.2549], ["H", 0.8333, 0.5, 0.2549], ["H", 0.0, 0.8333, 0.2549], ["H", 0.0, 0.3333, 0.2549], ["O", 0.1703, 0.9075, 0.6781], ["Si", 0.7016, 0.7399, 0.7289], ["O", 0.7877, 0.8875, 0.8517], ["O", 0.7023, 0.3502, 0.9671], ["O", 0.9933, 0.8119, 0.9182], ["O", 0.6621, 0.8451, 0.6284], ["Si", 0.7698, 0.7774, 0.7924], ["O", 0.1246, 0.8624, 0.8645], ["O", 0.8548, 0.9829, 0.9142], ["O", 0.9691, 0.1209, 0.8235], ["La", 0.0365, 0.0027, 0.885], ["O", 0.8253, 0.6482, 0.6262], ["O", 0.5151, 0.5001, 0.6276], ["Si", 0.0146, 0.4377, 0.7819], ["O", 0.8284, 0.3538, 0.9185], ["O", 0.6481, 0.2325, 0.8733], ["O", 0.6631, 0.0646, 0.9162], ["O", 0.6956, 0.0731, 0.8332], ["O", 0.5329, 0.0014, 0.6297], ["Si", 0.1936, 0.7282, 0.7513], ["Si", 0.1485, 0.9983, 0.6506], ["O", 0.7601, 0.3905, 0.7211], ["Si", 0.6998, 0.7052, 0.8526], ["Si", 0.3826, 0.3489, 0.7169], ["La", 0.4136, 0.4907, 0.7941], ["O", 0.682, 0.3476, 0.6276], ["O", 0.3419, 0.7162, 0.7466], ["Si", 0.0002, 0.829, 0.9523], ["O", 0.8559, 0.6881, 0.966], ["O", 0.1419, 0.828, 0.9664], ["O", 0.833, 0.1799, 0.7156], ["O", 0.551, 0.6365, 0.871], ["O", 0.7051, 0.993, 0.6753], ["Si", 0.6715, 0.2153, 0.9068], ["O", 0.4953, 0.3645, 0.8277], ["O", 0.2838, 0.3852, 0.6946], ["O", 0.5712, 0.9444, 0.7254], ["O", 0.4837, 0.5054, 0.9651], ["La", 0.1229, 0.9823, 0.726], ["O", 0.807, 0.6539, 0.8646], ["O", 0.7782, 0.656, 0.7155], ["O", 0.1832, 0.3563, 0.6295], ["O", 0.3414, 0.1595, 0.9643], ["Si", 0.4547, 0.6596, 0.8953], ["La", 0.4295, 0.5719, 0.6622], ["O", 0.2982, 0.9776, 0.9187], ["Si", 0.8438, 0.3512, 0.9536], ["O", 0.4108, 0.43, 0.7476], ["Si", 0.4072, 0.0844, 0.9426], ["Si", 0.4477, 0.7757, 0.7189], ["O", 0.3358, 0.694, 0.8803], ["O", 0.1069, 0.3563, 0.7905], ["O", 0.2278, 0.8834, 0.764], ["O", 0.684, 0.8916, 0.9624], ["Si", 0.0803, 0.1895, 0.7952], ["O", 0.3618, 0.5204, 0.9165], ["Si", 0.7016, 0.9398, 0.9275], ["La", 0.3847, 0.9811, 0.8727], ["O", 0.1972, 0.3643, 0.9641], ["Si", 0.8129, 0.5007, 0.6388], ["O", 0.5451, 0.6937, 0.7146], ["La", 0.6633, 0.2667, 0.8241], ["La", 0.9833, 0.633, 0.8864], ["O", 0.9244, 0.7954, 0.7944], ["Si", 0.3433, 0.5073, 0.9512], ["Si", 0.3438, 0.2164, 0.8346], ["O", 0.0098, 0.9887, 0.6291], ["O", 0.3377, 0.6476, 0.9647], ["O", 0.6602, 0.6637, 0.8179], ["O", 0.3703, 0.7461, 0.6885], ["O", 0.2938, 0.1298, 0.632], ["O", 0.6763, 0.7026, 0.7631], ["O", 0.5445, 0.4254, 0.6985], ["O", 0.3205, 0.6656, 0.63], ["O", 0.1504, 0.8462, 0.6288], ["Si", 0.673, 0.9937, 0.6412], ["O", 0.103, 0.7018, 0.7224], ["O", 0.8078, 0.52, 0.673], ["Si", 0.8943, 0.3572, 0.7182], ["O", 0.0537, 0.0969, 0.767], ["O", 0.8434, 0.2056, 0.9651], ["O", 0.4798, 0.0144, 0.9645], ["O", 0.5372, 0.2134, 0.9235], ["O", 0.9975, 0.4243, 0.6908], ["Si", 0.2691, 0.6541, 0.8461], ["O", 0.3194, 0.5551, 0.8304], ["O", 0.7506, 0.9179, 0.7961], ["O", 0.2375, 0.2293, 0.81], ["O", 0.8191, 0.1408, 0.629], ["O", 0.0959, 0.5926, 0.8491], ["O", 0.0065, 0.9769, 0.965], ["O", 0.8775, 0.3938, 0.8018], ["O", 0.1209, 0.6168, 0.7801], ["O", 0.1008, 0.0812, 0.6772], ["O", 0.9666, 0.5043, 0.6294], ["La", 0.0442, 0.2453, 0.6679], ["O", 0.2709, 0.1751, 0.8662], ["Si", 0.7944, 0.006, 0.8265], ["Si", 0.7276, 0.0115, 0.7102], ["Si", 0.7158, 0.4911, 0.7026], ["O", 0.8009, 0.9144, 0.7214], ["O", 0.3276, 0.1811, 0.7216], ["O", 0.9896, 0.4933, 0.9651], ["O", 0.9753, 0.3954, 0.7485], ["La", 0.143, 0.6874, 0.6706], ["La", 0.146, 0.8348, 0.8123], ["O", 0.3388, 0.8166, 0.8331], ["O", 0.5631, 0.7957, 0.9142], ["O", 0.3798, 0.0874, 0.8264]]}, "structure_after_r2scan": {"lattice_angstrom": [[9.228, 5.328, 0.0], [-9.228, 5.328, 0.0], [0.0, 0.0, 46.186]], "sites_fractional": [["Si", 0.9946, 0.4989, 0.5927], ["Si", 0.1607, 0.8312, 0.5934], ["Si", 0.0007, 0.9966, 0.5936], ["Si", 0.1708, 0.3351, 0.5946], ["Si", 0.3284, 0.6627, 0.5949], ["Si", 0.3247, 0.1573, 0.5964], ["Si", 0.5007, 0.4969, 0.5929], ["Si", 0.6636, 0.8293, 0.5921], ["Si", 0.5002, 0.9958, 0.5938], ["Si", 0.663, 0.3296, 0.5918], ["Si", 0.831, 0.6651, 0.5909], ["Si", 0.8319, 0.1624, 0.5925], ["C", 0.1627, 0.6645, 0.5806], ["C", 0.3329, 0.9966, 0.5812], ["C", 0.1656, 0.1657, 0.5804], ["C", 0.3338, 0.4998, 0.5799], ["C", 0.4962, 0.8292, 0.5798], ["C", 0.4936, 0.3249, 0.5807], ["C", 0.6653, 0.6655, 0.579], ["C", 0.8332, 0.997, 0.5797], ["C", 0.6654, 0.1637, 0.5797], ["C", 0.8296, 0.4967, 0.578], ["C", 0.9973, 0.8314, 0.5786], ["C", 0.9992, 0.3322, 0.5814], ["Si", 0.166, 0.6664, 0.5393], ["Si", 0.3336, 0.9997, 0.5396], ["Si", 0.1671, 0.1669, 0.5395], ["Si", 0.3335, 0.5, 0.5392], ["Si", 0.4986, 0.8321, 0.539], ["Si", 0.4975, 0.3307, 0.5394], ["Si", 0.6663, 0.6668, 0.5384], ["Si", 0.8338, 0.9994, 0.5388], ["Si", 0.6662, 0.166, 0.5388], ["Si", 0.8329, 0.4995, 0.538], ["Si", 0.9995, 0.8332, 0.5384], ["Si", 1.0, 0.3331, 0.5393], ["C", 0.1667, 0.5, 0.5253], ["C", 0.3333, 0.8333, 0.5253], ["C", 0.1667, 1.0, 0.5253], ["C", 0.3333, 0.3333, 0.5253], ["C", 0.5, 0.6667, 0.5253], ["C", 0.5, 0.1667, 0.5253], ["C", 0.6667, 0.5, 0.5253], ["C", 0.8333, 0.8333, 0.5253], ["C", 0.6667, 1.0, 0.5253], ["C", 0.8333, 0.3333, 0.5253], ["C", 0.0, 0.6667, 0.5253], ["C", 0.0, 0.1667, 0.5253], ["Si", 0.1667, 0.5, 0.4843], ["Si", 0.3333, 0.8333, 0.4843], ["Si", 0.1667, 1.0, 0.4843], ["Si", 0.3333, 0.3333, 0.4843], ["Si", 0.5, 0.6667, 0.4843], ["Si", 0.5, 0.1667, 0.4843], ["Si", 0.6667, 0.5, 0.4843], ["Si", 0.8333, 0.8333, 0.4843], ["Si", 0.6667, 1.0, 0.4843], ["Si", 0.8333, 0.3333, 0.4843], ["Si", 0.0, 0.6667, 0.4843], ["Si", 0.0, 0.1667, 0.4843], ["C", 0.1667, 0.6667, 0.4707], ["C", 0.3333, 0.0, 0.4707], ["C", 0.1667, 0.1667, 0.4707], ["C", 0.3333, 0.5, 0.4707], ["C", 0.5, 0.8333, 0.4707], ["C", 0.5, 0.3333, 0.4707], ["C", 0.6667, 0.6667, 0.4707], ["C", 0.8333, 0.0, 0.4707], ["C", 0.6667, 0.1667, 0.4707], ["C", 0.8333, 0.5, 0.4707], ["C", 0.0, 0.8333, 0.4707], ["C", 0.0, 0.3333, 0.4707], ["Si", 0.1667, 0.6667, 0.4298], ["Si", 0.3333, 0.0, 0.4298], ["Si", 0.1667, 0.1667, 0.4298], ["Si", 0.3333, 0.5, 0.4298], ["Si", 0.5, 0.8333, 0.4298], ["Si", 0.5, 0.3333, 0.4298], ["Si", 0.6667, 0.6667, 0.4298], ["Si", 0.8333, 0.0, 0.4298], ["Si", 0.6667, 0.1667, 0.4298], ["Si", 0.8333, 0.5, 0.4298], ["Si", 0.0, 0.8333, 0.4298], ["Si", 0.0, 0.3333, 0.4298], ["C", 1.0, 0.5, 0.4163], ["C", 0.1667, 0.8333, 0.4163], ["C", 0.0, 0.0, 0.4163], ["C", 0.1667, 0.3333, 0.4163], ["C", 0.3333, 0.6667, 0.4163], ["C", 0.3333, 0.1667, 0.4163], ["C", 0.5, 0.5, 0.4163], ["C", 0.6667, 0.8333, 0.4163], ["C", 0.5, 1.0, 0.4163], ["C", 0.6667, 0.3333, 0.4163], ["C", 0.8333, 0.6667, 0.4163], ["C", 0.8333, 0.1667, 0.4163], ["Si", 1.0, 0.5, 0.3753], ["Si", 0.1667, 0.8333, 0.3753], ["Si", 0.0, 0.0, 0.3753], ["Si", 0.1667, 0.3333, 0.3753], ["Si", 0.3333, 0.6667, 0.3753], ["Si", 0.3333, 0.1667, 0.3753], ["Si", 0.5, 0.5, 0.3753], ["Si", 0.6667, 0.8333, 0.3753], ["Si", 0.5, 1.0, 0.3753], ["Si", 0.6667, 0.3333, 0.3753], ["Si", 0.8333, 0.6667, 0.3753], ["Si", 0.8333, 0.1667, 0.3753], ["C", 0.1667, 0.6667, 0.3616], ["C", 0.3333, 0.0, 0.3616], ["C", 0.1667, 0.1667, 0.3616], ["C", 0.3333, 0.5, 0.3616], ["C", 0.5, 0.8333, 0.3616], ["C", 0.5, 0.3333, 0.3616], ["C", 0.6667, 0.6667, 0.3616], ["C", 0.8333, 0.0, 0.3616], ["C", 0.6667, 0.1667, 0.3616], ["C", 0.8333, 0.5, 0.3616], ["C", 0.0, 0.8333, 0.3616], ["C", 0.0, 0.3333, 0.3616], ["H", 0.1667, 0.6667, 0.3385], ["H", 0.3333, 0.0, 0.3385], ["H", 0.1667, 0.1667, 0.3385], ["H", 0.3333, 0.5, 0.3385], ["H", 0.5, 0.8333, 0.3385], ["H", 0.5, 0.3333, 0.3385], ["H", 0.6667, 0.6667, 0.3385], ["H", 0.8333, 0.0, 0.3385], ["H", 0.6667, 0.1667, 0.3385], ["H", 0.8333, 0.5, 0.3385], ["H", 0.0, 0.8333, 0.3385], ["H", 0.0, 0.3333, 0.3385], ["Si", 0.0022, 0.5033, 0.0007], ["Si", 0.1644, 0.833, 0.0015], ["Si", 0.0029, 0.9983, 0.9997], ["Si", 0.1715, 0.3379, 0.9997], ["Si", 0.3359, 0.6665, 0.9998], ["Si", 0.3355, 0.1676, 0.9994], ["Si", 0.5015, 0.5033, 0.0006], ["Si", 0.6706, 0.8451, 0.9967], ["Si", 0.4948, 0.0023, 0.999], ["Si", 0.6712, 0.337, 0.0016], ["Si", 0.8345, 0.669, 0.0016], ["Si", 0.8359, 0.1718, 0.0003], ["C", 0.1697, 0.668, 0.0131], ["C", 0.3313, 0.0008, 0.0141], ["C", 0.1685, 0.1688, 0.0122], ["C", 0.3353, 0.5018, 0.0148], ["C", 0.5012, 0.8372, 0.0117], ["C", 0.5025, 0.3358, 0.013], ["C", 0.6677, 0.6733, 0.0121], ["C", 0.8376, 0.0047, 0.0122], ["C", 0.6656, 0.1659, 0.0136], ["C", 0.8361, 0.5036, 0.0148], ["C", 0.0, 0.8344, 0.0156], ["C", 0.0039, 0.3366, 0.0136], ["Si", 0.1671, 0.6664, 0.0544], ["Si", 0.3329, 0.0001, 0.0546], ["Si", 0.1668, 0.1668, 0.0539], ["Si", 0.3334, 0.5002, 0.0549], ["Si", 0.5004, 0.834, 0.0536], ["Si", 0.5002, 0.3335, 0.0543], ["Si", 0.6666, 0.6685, 0.0539], ["Si", 0.8339, 0.0005, 0.0539], ["Si", 0.6659, 0.1658, 0.0544], ["Si", 0.834, 0.5008, 0.0551], ["Si", 1.0, 0.8336, 0.0553], ["Si", 0.001, 0.3338, 0.0545], ["C", 0.1667, 0.5, 0.068], ["C", 0.3333, 0.8333, 0.068], ["C", 0.1667, 1.0, 0.068], ["C", 0.3333, 0.3333, 0.068], ["C", 0.5, 0.6667, 0.068], ["C", 0.5, 0.1667, 0.068], ["C", 0.6667, 0.5, 0.068], ["C", 0.8333, 0.8333, 0.068], ["C", 0.6667, 1.0, 0.068], ["C", 0.8333, 0.3333, 0.068], ["C", 0.0, 0.6667, 0.068], ["C", 0.0, 0.1667, 0.068], ["Si", 0.1667, 0.5, 0.109], ["Si", 0.3333, 0.8333, 0.109], ["Si", 0.1667, 1.0, 0.109], ["Si", 0.3333, 0.3333, 0.109], ["Si", 0.5, 0.6667, 0.109], ["Si", 0.5, 0.1667, 0.109], ["Si", 0.6667, 0.5, 0.109], ["Si", 0.8333, 0.8333, 0.109], ["Si", 0.6667, 1.0, 0.109], ["Si", 0.8333, 0.3333, 0.109], ["Si", 0.0, 0.6667, 0.109], ["Si", 0.0, 0.1667, 0.109], ["C", 0.1667, 0.6667, 0.1227], ["C", 0.3333, 0.0, 0.1227], ["C", 0.1667, 0.1667, 0.1227], ["C", 0.3333, 0.5, 0.1227], ["C", 0.5, 0.8333, 0.1227], ["C", 0.5, 0.3333, 0.1227], ["C", 0.6667, 0.6667, 0.1227], ["C", 0.8333, 0.0, 0.1227], ["C", 0.6667, 0.1667, 0.1227], ["C", 0.8333, 0.5, 0.1227], ["C", 0.0, 0.8333, 0.1227], ["C", 0.0, 0.3333, 0.1227], ["Si", 0.1667, 0.6667, 0.1636], ["Si", 0.3333, 0.0, 0.1636], ["Si", 0.1667, 0.1667, 0.1636], ["Si", 0.3333, 0.5, 0.1636], ["Si", 0.5, 0.8333, 0.1636], ["Si", 0.5, 0.3333, 0.1636], ["Si", 0.6667, 0.6667, 0.1636], ["Si", 0.8333, 0.0, 0.1636], ["Si", 0.6667, 0.1667, 0.1636], ["Si", 0.8333, 0.5, 0.1636], ["Si", 0.0, 0.8333, 0.1636], ["Si", 0.0, 0.3333, 0.1636], ["C", 1.0, 0.5, 0.1771], ["C", 0.1667, 0.8333, 0.1771], ["C", 0.0, 0.0, 0.1771], ["C", 0.1667, 0.3333, 0.1771], ["C", 0.3333, 0.6667, 0.1771], ["C", 0.3333, 0.1667, 0.1771], ["C", 0.5, 0.5, 0.1771], ["C", 0.6667, 0.8333, 0.1771], ["C", 0.5, 1.0, 0.1771], ["C", 0.6667, 0.3333, 0.1771], ["C", 0.8333, 0.6667, 0.1771], ["C", 0.8333, 0.1667, 0.1771], ["Si", 1.0, 0.5, 0.2181], ["Si", 0.1667, 0.8333, 0.2181], ["Si", 0.0, 0.0, 0.2181], ["Si", 0.1667, 0.3333, 0.2181], ["Si", 0.3333, 0.6667, 0.2181], ["Si", 0.3333, 0.1667, 0.2181], ["Si", 0.5, 0.5, 0.2181], ["Si", 0.6667, 0.8333, 0.2181], ["Si", 0.5, 1.0, 0.2181], ["Si", 0.6667, 0.3333, 0.2181], ["Si", 0.8333, 0.6667, 0.2181], ["Si", 0.8333, 0.1667, 0.2181], ["C", 0.1667, 0.6667, 0.2317], ["C", 0.3333, 0.0, 0.2317], ["C", 0.1667, 0.1667, 0.2317], ["C", 0.3333, 0.5, 0.2317], ["C", 0.5, 0.8333, 0.2317], ["C", 0.5, 0.3333, 0.2317], ["C", 0.6667, 0.6667, 0.2317], ["C", 0.8333, 0.0, 0.2317], ["C", 0.6667, 0.1667, 0.2317], ["C", 0.8333, 0.5, 0.2317], ["C", 0.0, 0.8333, 0.2317], ["C", 0.0, 0.3333, 0.2317], ["H", 0.1667, 0.6667, 0.2549], ["H", 0.3333, 0.0, 0.2549], ["H", 0.1667, 0.1667, 0.2549], ["H", 0.3333, 0.5, 0.2549], ["H", 0.5, 0.8333, 0.2549], ["H", 0.5, 0.3333, 0.2549], ["H", 0.6667, 0.6667, 0.2549], ["H", 0.8333, 0.0, 0.2549], ["H", 0.6667, 0.1667, 0.2549], ["H", 0.8333, 0.5, 0.2549], ["H", 0.0, 0.8333, 0.2549], ["H", 0.0, 0.3333, 0.2549], ["O", 0.1999, 0.9078, 0.6769], ["Si", 0.6983, 0.7246, 0.7287], ["O", 0.7946, 0.8644, 0.8518], ["O", 0.7, 0.3458, 0.9666], ["O", 0.9881, 0.7951, 0.9185], ["O", 0.6631, 0.8439, 0.6281], ["Si", 0.7664, 0.7565, 0.7921], ["O", 0.1213, 0.8498, 0.8649], ["O", 0.8561, 0.9725, 0.9139], ["O", 0.978, 0.0994, 0.8236], ["La", 0.0613, 0.0053, 0.8893], ["O", 0.8258, 0.6452, 0.6263], ["O", 0.5183, 0.5007, 0.6273], ["Si", 0.0183, 0.4137, 0.7791], ["O", 0.8257, 0.3424, 0.918], ["O", 0.645, 0.2127, 0.8726], ["O", 0.6612, 0.052, 0.9162], ["O", 0.7075, 0.0554, 0.8348], ["O", 0.5316, 0.9984, 0.6296], ["Si", 0.1923, 0.7064, 0.7516], ["Si", 0.1549, 0.9873, 0.6504], ["O", 0.7712, 0.383, 0.7211], ["Si", 0.6987, 0.6833, 0.8522], ["Si", 0.3875, 0.328, 0.7164], ["La", 0.4133, 0.4727, 0.7932], ["O", 0.6826, 0.3464, 0.6275], ["O", 0.3383, 0.691, 0.7463], ["Si", 0.9964, 0.8187, 0.9525], ["O", 0.8512, 0.6818, 0.9664], ["O", 0.1395, 0.8206, 0.9664], ["O", 0.8244, 0.1628, 0.7176], ["O", 0.5509, 0.6198, 0.8711], ["O", 0.7039, 0.9903, 0.6752], ["Si", 0.6698, 0.2016, 0.9061], ["O", 0.5038, 0.3438, 0.825], ["O", 0.2824, 0.3541, 0.6938], ["O", 0.5616, 0.9236, 0.7246], ["O", 0.4842, 0.5033, 0.9652], ["La", 0.134, 0.9637, 0.7261], ["O", 0.797, 0.6185, 0.8627], ["O", 0.7801, 0.644, 0.7162], ["O", 0.181, 0.3474, 0.6298], ["O", 0.3433, 0.1618, 0.9641], ["Si", 0.4555, 0.6462, 0.8949], ["La", 0.4118, 0.5447, 0.6621], ["O", 0.2864, 0.9845, 0.9182], ["Si", 0.8403, 0.3447, 0.9532], ["O", 0.4121, 0.4104, 0.7468], ["Si", 0.403, 0.0823, 0.9422], ["Si", 0.443, 0.753, 0.7186], ["O", 0.3348, 0.6771, 0.8798], ["O", 0.1086, 0.3323, 0.7888], ["O", 0.2299, 0.8618, 0.7648], ["O", 0.6821, 0.8819, 0.9619], ["Si", 0.085, 0.1676, 0.7948], ["O", 0.3604, 0.5091, 0.9167], ["Si", 0.7021, 0.928, 0.927], ["La", 0.3823, 0.9673, 0.8724], ["O", 0.1965, 0.3596, 0.9639], ["Si", 0.8143, 0.4981, 0.6389], ["O", 0.542, 0.6737, 0.7137], ["La", 0.6658, 0.2392, 0.8218], ["La", 0.9774, 0.6164, 0.8859], ["O", 0.9168, 0.7636, 0.7929], ["Si", 0.343, 0.5028, 0.9514], ["Si", 0.352, 0.1998, 0.8332], ["O", 0.0153, 0.9925, 0.6289], ["O", 0.3358, 0.643, 0.9644], ["O", 0.6548, 0.6458, 0.8176], ["O", 0.3644, 0.722, 0.6882], ["O", 0.2959, 0.1254, 0.6318], ["O", 0.6692, 0.6874, 0.7628], ["O", 0.5501, 0.4103, 0.6981], ["O", 0.3164, 0.6578, 0.6299], ["O", 0.1436, 0.8396, 0.6284], ["Si", 0.6707, 0.9897, 0.6413], ["O", 0.1063, 0.6893, 0.722], ["O", 0.8155, 0.5165, 0.6732], ["Si", 0.8995, 0.3418, 0.7169], ["O", 0.0598, 0.0709, 0.7672], ["O", 0.8411, 0.2005, 0.9649], ["O", 0.471, 0.0066, 0.9639], ["O", 0.5376, 0.2035, 0.9228], ["O", 0.9922, 0.3971, 0.6878], ["Si", 0.2667, 0.6369, 0.8457], ["O", 0.315, 0.5383, 0.8293], ["O", 0.7571, 0.9022, 0.7964], ["O", 0.2441, 0.2133, 0.8093], ["O", 0.8169, 0.1365, 0.6288], ["O", 0.0931, 0.5763, 0.8488], ["O", 0.0063, 0.9697, 0.9646], ["O", 0.8712, 0.3577, 0.7964], ["O", 0.1169, 0.5941, 0.7799], ["O", 0.0907, 0.0483, 0.6781], ["O", 0.9676, 0.5035, 0.6289], ["La", 0.0376, 0.2144, 0.6668], ["O", 0.2852, 0.1634, 0.8653], ["Si", 0.8037, 0.9859, 0.8274], ["Si", 0.7207, 0.9965, 0.7104], ["Si", 0.7218, 0.4808, 0.703], ["O", 0.7941, 0.8986, 0.7208], ["O", 0.3397, 0.1619, 0.7212], ["O", 0.9857, 0.4878, 0.9647], ["O", 0.0012, 0.3889, 0.7446], ["La", 0.1443, 0.6785, 0.6699], ["La", 0.1394, 0.8145, 0.8122], ["O", 0.335, 0.8005, 0.8332], ["O", 0.5635, 0.7847, 0.9134], ["O", 0.3797, 0.0652, 0.8253]]}, "definitions": "The barrier for holes is the channel's valence edge less the insulator's, and that for electrons is the insulator's conduction edge less the channel's. By our own rule, the glass's valence edge passes over one filled level for every 20 anions, which in oxides usually puts it 0.2 to 0.7 eV under the highest, and with nitrogen can put it further. Its conduction edge passes over up to as many empty levels that are spread over fewer than ten atoms.", "run_times": ["r²SCAN and HSE06 on the channel's crystal (8 atoms): 8 s on 16 vCPUs (Intel Xeon).", "melt, quench and vibrations of the glass with PET-MAD, 6 runs (114 atoms): 1,766 to 1,977 s each on 4 vCPUs (AMD EPYC).", "r²SCAN relaxation of the glass in the DFT code, 6 runs (114 atoms): 134 to 541 s each on 16 vCPUs (AMD EPYC, Intel Xeon).", "levels of the glass in the DFT code, once with HSE06 and twice with dielectric-dependent PBE0, 6 runs (114 atoms): 305 to 503 s each on 16 vCPUs (AMD EPYC, Intel Xeon).", "melt and quench of the insulator on the channel with PET-MAD, 10 runs (277 atoms): 1,100 to 1,581 s each on 16 vCPUs (AMD EPYC).", "r²SCAN relaxation of the stack in the DFT code, 10 runs (373 atoms): 198 to 495 s each on 16 vCPUs (AMD EPYC, Intel Xeon)."]}